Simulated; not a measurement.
{"formula": "BeGeAsP", "space_group": "Cc", "property": "quasiparticle band gap", "method": {"name": "G₀W₀ from r²SCAN, without phonons or spin–orbit coupling, but for the values that name the coupling", "program": "dft", "known_error": "In our tests on 44 semiconductors without heavy atoms, none an oxide, G₀W₀ from r²SCAN missed the measured band gap by 0.15 eV on average, and was more often too wide."}, "notes": ["For the gap with spin–orbit coupling, each band edge is moved as the coupling moves it in r²SCAN.", "The DFT code gives the quasiparticle levels, and our own scripts extrapolate them in plane waves and k-points and interpolate them onto a denser mesh of k-points.", "Coordinates of k are in the reciprocal axes of the conventional cell."], "structure": {"cell": {"a": 7.485, "b": 7.485, "c": 6.491, "beta": 125.17}, "sites": [["Be", "4a", 0, 0.1336, 0], ["Ge", "4a", 0.0134, 0.3802, 0.5], ["As", "4a", 0.1179, 0.1106, 0.7502], ["P", "4a", 0.1448, 0.3625, 0.2499]], "relaxed_in": "r²SCAN", "starting_structure": "a calculated one from the Open Quantum Materials Database"}, "values": {"band_gap_eV": 1.59, "gap_type": "indirect", "valence_top_at": "Γ", "conduction_bottom_at": "near k = (0, 0, 0.44)", "least_direct_gap_eV": 1.93, "least_direct_gap_at": "Γ", "numerical_error_eV": 0.06, "quasiparticle_weight_at_valence_top": 0.78, "quasiparticle_weight_at_conduction_bottom": 0.79, "gap_between_the_same_states_in_r²SCAN_eV": 0.97, "gap_between_the_same_states_with_bare_exchange_eV": 6.0, "band_gap_with_spin_orbit_eV": 1.54, "least_direct_gap_with_spin_orbit_eV": 1.88}, "ground_state": {"method": "r²SCAN", "program": "dft", "energy_above_hull_meV_per_atom": 3, "band_gap_eV": 0.97, "magnetic_order": "none"}, "notes_on_the_results": {"notes": ["On 100 k-points, with the screening and the empty bands cut off at 100 eV, G₀W₀'s gap is an unconverged 1.47 eV. Extrapolating the mesh, from 32 and 100 points, changes that by +0.01 eV. Extrapolating the basis, by runs with harder PAW files and cutoffs of up to 260 eV on a coarser mesh, and by a remainder that is fitted to higher cutoffs in small cells, changes it by +0.12 eV. An edge lies between the mesh's points, where the correction is interpolated. The numerical error is about ±0.06 eV, mostly from the basis."]}, "run_times": {"this_property": ["G₀W₀@r²SCAN quasiparticle energies with their ground state, 4 runs (8 atoms): from 12 s (8 k-points, 374 bands, 100 eV screening cutoff) to 58 s (8 k-points, 753 bands, 165 eV screening cutoff) on 4 vCPUs (Intel Xeon), summing to 2.4 min.", "G₀W₀@r²SCAN quasiparticle energies with their ground state, 2 runs (8 atoms): 46 s (100 k-points, 374 bands, 100 eV screening cutoff) and 52 s (8 k-points, 1,453 bands, 260 eV screening cutoff) on 16 vCPUs (AMD EPYC).", "r²SCAN single point with band energies, 2 runs (8 atoms, 147 k-points): 8 s (bands at 4 k-points) and 13 s (bands at 33 k-points) on 4 vCPUs.", "r²SCAN+SOC single point with band energies (8 atoms, 5×5×5 k-mesh, with a search for the band edges over many further k-points): 23 s on 4 vCPUs (Intel Xeon 6975P-C).", "Together these used 38 vCPU-minutes."]}}